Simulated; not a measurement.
{"series": "Ag in the voids of amorphous diborides", "what_changes": "the metal", "about": "These values are gathered from the members' own records, and the series may have further members that aren't given here. A pair of members is compared in the methods that have both. The methods disagree on it if two put it in opposite orders, each by more than any stated margin, and it's otherwise too close to tell if one is within that margin. Signs are counted likewise. A percentage is null where the mean size is within the margin. Agreement between methods doesn't show that they're right.", "quantities": [{"quantity": "the mean solution energy of an extra atom that was put into a void, against its element, in eV", "methods_and_checks": ["Plane-wave PAW DFT, on paths that a learned potential proposed, in cells of 100 to 120 atoms that learned potentials quenched. The other methods are single points on them, and PBEsol's and RPBE's are scaled to their own volumes. This missed its check. It rests on three loose measurements of Cu's activation energy, with a mark of 25% on average. The last probably includes the energy of solution, and our mean top over the element is 58% under it. We found no value that we could use for amorphous Ta–N, Ta–Si–N, Ti–Si–N, W–N or a carbide. In 32 scored cases in metallic glasses the same barrier was on average 53% off, and too low in all. So these single hops' barriers and rates shouldn't be taken for those of long-range diffusion. No solution energy was checked. Sites differ, so in nitrides and carbides a case's mean solution energy has a standard error of about 0.24 eV (34% of its typical size), and its mean barrier one of 0.23 eV (18%). In other hosts those are 0.16 eV (26%) and 0.18 eV (16%)."], "members": [{"member": "amorphous TiB₂", "note": "In 3 of 6 places it took a host atom's site. Its record has doubts on 3 of 6 places.", "PBEsol": 1.03, "RPBE": 1.32}, {"member": "amorphous ZrB₂", "note": "In 2 of 6 places it took a host atom's site.", "r²SCAN": 1.27, "PBEsol": 1.03, "RPBE": 1.27}, {"member": "amorphous TaB₂", "note": "In 2 of 6 places it took a host atom's site. Its record has doubts on 2 of 6 places.", "PBEsol": 2.57, "RPBE": 2.89}]}, {"quantity": "the mean barrier of the lowest single hop that was found from where it came to rest, in eV", "methods_and_checks": ["Plane-wave PAW DFT, on paths that a learned potential proposed, in cells of 100 to 120 atoms that learned potentials quenched. The other methods are single points on them, and PBEsol's and RPBE's are scaled to their own volumes. This missed its check. It rests on three loose measurements of Cu's activation energy, with a mark of 25% on average. The last probably includes the energy of solution, and our mean top over the element is 58% under it. We found no value that we could use for amorphous Ta–N, Ta–Si–N, Ti–Si–N, W–N or a carbide. In 32 scored cases in metallic glasses the same barrier was on average 53% off, and too low in all. So these single hops' barriers and rates shouldn't be taken for those of long-range diffusion. No solution energy was checked. Sites differ, so in nitrides and carbides a case's mean solution energy has a standard error of about 0.24 eV (34% of its typical size), and its mean barrier one of 0.23 eV (18%). In other hosts those are 0.16 eV (26%) and 0.18 eV (16%)."], "members": [{"member": "amorphous TiB₂", "note": "In 3 of 6 places it took a host atom's site. Its record has doubts on 3 of 6 places.", "PBEsol": 2.74, "RPBE": 2.57}, {"member": "amorphous ZrB₂", "note": "In 2 of 6 places it took a host atom's site.", "r²SCAN": 2.43, "PBEsol": 2.43, "RPBE": 2.31}, {"member": "amorphous TaB₂", "note": "In 2 of 6 places it took a host atom's site. Its record has doubts on 2 of 6 places.", "PBEsol": 2.22, "RPBE": 2.1}]}, {"quantity": "the mean energy at that hop's top, against the guest's element, in eV", "methods_and_checks": ["Plane-wave PAW DFT, on paths that a learned potential proposed, in cells of 100 to 120 atoms that learned potentials quenched. The other methods are single points on them, and PBEsol's and RPBE's are scaled to their own volumes. This missed its check. It rests on three loose measurements of Cu's activation energy, with a mark of 25% on average. The last probably includes the energy of solution, and our mean top over the element is 58% under it. We found no value that we could use for amorphous Ta–N, Ta–Si–N, Ti–Si–N, W–N or a carbide. In 32 scored cases in metallic glasses the same barrier was on average 53% off, and too low in all. So these single hops' barriers and rates shouldn't be taken for those of long-range diffusion. No solution energy was checked. Sites differ, so in nitrides and carbides a case's mean solution energy has a standard error of about 0.24 eV (34% of its typical size), and its mean barrier one of 0.23 eV (18%). In other hosts those are 0.16 eV (26%) and 0.18 eV (16%)."], "members": [{"member": "amorphous TiB₂", "note": "In 3 of 6 places it took a host atom's site. Its record has doubts on 3 of 6 places.", "r²SCAN": 4.02, "PBEsol": 3.77, "RPBE": 3.89}, {"member": "amorphous ZrB₂", "note": "In 2 of 6 places it took a host atom's site.", "r²SCAN": 3.7, "PBEsol": 3.46, "RPBE": 3.57}, {"member": "amorphous TaB₂", "note": "In 2 of 6 places it took a host atom's site. Its record has doubts on 2 of 6 places.", "r²SCAN": 5.27, "PBEsol": 4.79, "RPBE": 4.99}], "agreement": {"margin": 0.05, "all methods": {"on_each_member's_sign": {"agree": 3, "disagree": 0}, "on_each_pair's_order": {"agree": 3, "disagree": 0}}, "PBEsol against r²SCAN": {"on_each_member's_sign": {"agree": 3, "disagree": 0}, "on_each_pair's_order": {"agree": 3, "disagree": 0}, "mean_difference": -0.323, "mean_absolute_difference_as_percent_of_the_mean_size": 7.5, "mean_absolute_difference_in_changes_between_members_as_percent_of_their_mean_size": 15.3}, "RPBE against r²SCAN": {"on_each_member's_sign": {"agree": 3, "disagree": 0}, "on_each_pair's_order": {"agree": 3, "disagree": 0}, "mean_difference": -0.18, "mean_absolute_difference_as_percent_of_the_mean_size": 4.2, "mean_absolute_difference_in_changes_between_members_as_percent_of_their_mean_size": 9.6}}}]}